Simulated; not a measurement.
{"formula": "Ag3Mg2F7", "space_group": "I4/mmm", "property": "refractive index and optical absorption", "method": {"name": "r²SCAN by independent particles, moved to HSE06's gap, without excitons, local fields, phonons or spin–orbit coupling", "program": "dft", "known_error": "In our tests on 54 crystals with direct gaps over 1.2 eV, it missed the refractive index measured below the gap by 3% on average, while Abbe numbers were about a quarter too high, and absorption near the edge was often only half the measured."}, "notes": ["The onsets share the error of HSE06's gap. In our tests on 80 compounds of Cu or Ag, HSE06 missed the measured gap by 0.35 eV on average, and was usually too narrow.", "The remaining notes are on the crystal's structure and ground state.", "r²SCAN puts Cu's and Ag's filled d levels too high, so such a compound's gap is typically 1 to 2 eV too narrow, and can close."], "caution": "Some of these results are doubtful; see the notes after them.", "values": {"refractive_index_at_long_wavelengths": 1.61, "electronic_permittivity": 2.58, "refractive_index_at_589_nm": 1.62, "refractive_index_at_589_nm_by_polarisation": {"across c": 1.63, "along c": 1.61}, "birefringence_at_long_wavelengths": 0.015, "birefringence_at_589_nm": 0.018, "abbe_number": 49, "onset_of_direct_absorption_at_1_per_μm_eV": 4.4, "onset_above_band_gap_eV": 0.8, "onset_of_direct_absorption_at_10_per_μm_eV": 6.26, "direct_absorption_at_589_nm_per_μm": 0, "efficiency_of_an_ideal_solar_cell_0.5_μm_thick_by_direct_absorption_percent": 0.0}, "structure": {"cell": {"a": 3.895, "c": 20.02}, "sites": [["Ag", "2a", 0, 0, 0], ["Ag", "4e", 0, 0, 0.189], ["Mg", "4e", 0, 0, 0.4015], ["F", "2b", 0, 0, 0.5], ["F", "4e", 0, 0, 0.3032], ["F", "8g", 0, 0.5, 0.097]], "relaxed_in": "r²SCAN", "starting_structure": "a calculated one from the Alexandria database"}, "ground_state": {"method": "r²SCAN", "program": "dft", "energy_above_hull_meV_per_atom": 28, "magnetic_order": "none"}, "notes_on_the_results": {"notes": ["Every transition is moved up by 1.52 eV, which makes the least direct gap 4.00 eV, as in HSE06. The band gap in HSE06 is 3.60 eV, and without phonons nothing is absorbed between the two.", "The transition across r²SCAN's least direct gap, at Γ, is weak: its Kane energy 2|p|²/m is 0.10 eV, as a mean over polarisations (0.15 across c and 0.00 along c). That is summed over the 4 transitions within about 0.03 eV of the lowest. The first transition at that point whose mean Kane energy is 1 eV or more lies 2.05 eV higher.", "Direct absorption that is under 1 per μm, but can still matter in a thick piece, begins at the least direct gap of 4.00 eV.", "Some polarisation reaches 1 per μm at 4.34 eV, and at 4.78 eV all of them do, a spread of 0.44 eV. By axis, it is first reached at 4.34 eV across c and 4.78 eV along c.", "Up to 11 eV, the mean ε₂, smoothed, has peaks of 1.1 at 7.6 eV and 2.4 at 10.5 eV.", "Spin–orbit coupling, which is left out, narrows the band gap by 0.10 eV, and may move the onsets by as much."]}, "run_times": {"this_property": ["HSE06 single point with band energies (12 atoms, 64 k-points, bands at 2 k-points): 14 s on 16 vCPUs (AMD EPYC).", "r²SCAN single point with independent-particle optics, 2 runs (12 atoms, 100 k-points): 8 s (1 k-point for the optics, 18 empty bands) and 1.7 min (35 empty bands) on 4 vCPUs (AMD EPYC).", "Together these used 11 vCPU-minutes."]}}